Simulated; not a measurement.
{"formula": "Ba2InSbSe5", "space_group": "Cmc2_1", "property": "an insulator's gap by self-consistent GW, with excitons in the screening", "method": {"name": "QSGW with the vertex, starting from the crystal as relaxed in r²SCAN+rVV10", "program": "VASP 6.6.1; our DFT code", "as_run": ["QSGW with the vertex, by VASP on top of our DFT code's G₀W₀, on the structure that r²SCAN+rVV10 relaxed in our DFT code, without spin–orbit coupling or phonons. Starting from HSE06, the levels and orbitals are iterated in both G and the screening, first plainly and then with the attraction between electrons and holes in the screening."], "by_quantity": ["band gap, least direct gap: QSGW with the vertex"], "in_general": "Quasiparticle self-consistent GW, with a vertex that adds the attraction between electrons and holes to its screening, and so removes most of plain QSGW's excess. A like method missed measured gaps by 0.3 eV on average over 101 crystals (Großmann and colleagues, 2025). Spin–orbit coupling and phonons, which both narrow gaps, are left out. Our DFT code calculates the first step and VASP the further cycles. Our own scripts extrapolate the first step in plane waves and k-points, add the cycles' change, corrected for their coarse mesh, and interpolate onto denser bands.", "caveats": ["The vertex's step is from 3 k-points, with 64 filled bands and 52 empty ones. The numerical error is about ±0.19 eV, its largest part from the vertex's bands and cycles."]}, "notes": ["QSGW with the vertex, by VASP on top of our DFT code's G₀W₀, on the structure that r²SCAN+rVV10 relaxed in our DFT code, without spin–orbit coupling or phonons. Starting from HSE06, the levels and orbitals are iterated in both G and the screening, first plainly and then with the attraction between electrons and holes in the screening.", "The attraction between electrons and holes makes the electrons screen more strongly, and that is what narrows the gap."], "structure": {"cell": {"a": 4.304, "b": 19.022, "c": 13.157}, "sites": [["Ba", "4a", 0, 0.1134, 0], ["Ba", "4a", 0, 0.1297, 0.3788], ["In", "4a", 0, 0.4393, 0.2418], ["Sb", "4a", 0, 0.218, 0.6658], ["Se", "4a", 0, 0.0439, 0.6306], ["Se", "4a", 0, 0.2836, 0.0252], ["Se", "4a", 0, 0.3104, 0.3213], ["Se", "4a", 0, 0.3545, 0.687], ["Se", "4a", 0, 0.4963, 0.9121]], "relaxed_in": "r²SCAN+rVV10", "starting_structure": "a measured one from the Crystallography Open Database"}, "values": {"band_gap_by_QSGW_with_the_vertex_in_eV": 1.91, "least_direct_gap_by_QSGW_with_the_vertex_in_eV": 2.45}, "notes_on_the_results": {"notes": ["Band gap by QSGW with the vertex: 1.91 eV, indirect, from a point near k = (0.27, 0.95, 0.01) to Γ. The least direct gap is 2.45 eV, at Γ. Here k is in the reciprocal axes of the conventional cell.", "Between the two edge states HSE06 gives a gap of 1.48 eV, one step of GW from it gives 1.91, QSGW gives 2.08 and QSGW with the vertex gives 1.91.", "Spin–orbit coupling narrows r²SCAN's gap by 0.02 eV, which isn't included."], "on_the_method": {"uncertainty_of_the_calculation": {"band gap": "0.19 eV"}}}, "run_times": {"this_calculation": ["Our DFT code, G₀W₀@HSE06 quasiparticle energies with their ground state, 2 runs (18 atoms, 1,351 bands, 100 eV screening cutoff): 1.8 min (5 k-points) and 2.5 min (10 k-points) on 16 vCPUs (AMD EPYC).", "Our DFT code, G₀W₀@r²SCAN quasiparticle energies with their ground state, 2 runs (18 atoms, 3 k-points): 60 s (1,351 bands, 100 eV screening cutoff) and 1.7 min (1,458 bands, 105 eV screening cutoff) on 4 vCPUs (Intel Xeon).", "Our DFT code, G₀W₀@r²SCAN quasiparticle energies with their ground state (18 atoms, 3 k-points, 2,734 bands, 165 eV screening cutoff): 5.9 min on 16 vCPUs (AMD EPYC).", "Our DFT code, G₀W₀@r²SCAN quasiparticle energies with their ground state (18 atoms, 3 k-points, 5,269 bands, 260 eV screening cutoff): 3.2 min on 60 vCPUs (AMD EPYC).", "Our DFT code, r²SCAN+rVV10 single point with band energies (18 atoms, 20 k-points, bands at 3 k-points): 45 s on 4 vCPUs (Intel Xeon).", "Our DFT code, r²SCAN single point, 2 runs (18 atoms): 50 s (20 k-points) and 2.4 min (80 k-points) on 4 vCPUs (Intel Xeon).", "Our DFT code, r²SCAN single point with band energies, 2 runs (18 atoms, 20 k-points): 12 s (bands at 21 k-points) and 18 s (bands at 49 k-points) on 16 vCPUs (AMD EPYC).", "Our DFT code, r²SCAN single point with band energies, 2 runs (18 atoms, 20 k-points): 61 s (bands at 2 k-points) and 2.0 min (bands at 17 k-points) on 4 vCPUs (Intel Xeon).", "Our DFT code, r²SCAN+SOC single point with band energies (18 atoms, 20 k-points, with a search for the band edges over many further k-points): 68 s on 16 vCPUs (AMD EPYC)."]}}